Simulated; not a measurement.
{"series": "MoSiGeN₄ (N–Si–N–Mo–N–Ge–N from the bottom) on one layer, parallel, on a common lattice", "what_changes": "the lower layer", "about": "These values are gathered from the members' own records, and the series may have further members that aren't given here. A pair of members is compared in the methods that have both. The methods disagree on it if two put it in opposite orders, each by more than any stated margin, and it's otherwise too close to tell if one is within that margin. Signs are counted likewise. A percentage is null where the mean size is within the margin. Agreement between methods doesn't show that they're right.", "quantities": [{"quantity": "the size of the change in the potential's step between the two hollow stackings, in mV", "methods_and_checks": ["Plane-wave PAW DFT in VASP, for free-standing layers with static nuclei, each in its method's own structure. Any values in HSE06 or the RPA are instead single points on the r²SCAN+rVV10 structures. Each layer's type of structure is assumed, and it may never have been made in that form. r²SCAN+rVV10's steps are 10% off measured ones in bilayers and 20% in thicker stacks, for BN and dichalcogenides. It puts MoS₂'s above those of WS₂, MoSe₂ and WSe₂, where the one study of all four puts it lowest. Barriers, binding energies and gaps weren't checked against measurements, and the one wall's width that was is 51% too large. "], "members": [{"member": "MoSiGeN₄ (N–Ge–N–Mo–N–Si–N from the bottom)", "r²SCAN+rVV10": 326.5, "LDA": 340.4, "HSE06-D3(BJ)": 317.6}, {"member": "MoSiGeN₄ (N–Si–N–Mo–N–Ge–N from the bottom)", "r²SCAN+rVV10": 241.7, "LDA": 261.8, "HSE06-D3(BJ)": 239.7}, {"member": "MoSi₂N₄", "r²SCAN+rVV10": 286.5, "LDA": 300.1, "HSE06-D3(BJ)": 278.0}, {"member": "WSi₂N₄", "r²SCAN+rVV10": 291.5, "LDA": 305.9, "HSE06-D3(BJ)": 282.5}], "agreement": {"margin": 1.0, "all methods": {"on_each_member's_sign": {"agree": 4, "disagree": 0}, "on_each_pair's_order": {"agree": 5, "disagree": 0, "too_close_to_tell": 1}}, "LDA against r²SCAN+rVV10": {"on_each_member's_sign": {"agree": 4, "disagree": 0}, "on_each_pair's_order": {"agree": 6, "disagree": 0}, "mean_difference": 15.5, "mean_absolute_difference_as_percent_of_the_mean_size": 5.4, "mean_absolute_difference_in_changes_between_members_as_percent_of_their_mean_size": 7.7}, "HSE06-D3(BJ) against r²SCAN+rVV10": {"on_each_member's_sign": {"agree": 4, "disagree": 0}, "on_each_pair's_order": {"agree": 6, "disagree": 0}, "mean_difference": -7.1, "mean_absolute_difference_as_percent_of_the_mean_size": 2.5, "mean_absolute_difference_in_changes_between_members_as_percent_of_their_mean_size": 8.2}}}, {"quantity": "the barrier to sliding out of the lower hollow, in meV per cell"}, {"quantity": "the binding energy, in meV/Å²"}, {"quantity": "the spacing in the lower hollow, in Å", "methods_and_checks": ["Plane-wave PAW DFT in VASP, for free-standing layers with static nuclei, each in its method's own structure. Any values in HSE06 or the RPA are instead single points on the r²SCAN+rVV10 structures. Each layer's type of structure is assumed, and it may never have been made in that form. r²SCAN+rVV10's steps are 10% off measured ones in bilayers and 20% in thicker stacks, for BN and dichalcogenides. It puts MoS₂'s above those of WS₂, MoSe₂ and WSe₂, where the one study of all four puts it lowest. Barriers, binding energies and gaps weren't checked against measurements, and the one wall's width that was is 51% too large. "], "members": [{"member": "MoSiGeN₄ (N–Ge–N–Mo–N–Si–N from the bottom)", "r²SCAN+rVV10": 2.974, "LDA": 2.977}, {"member": "MoSiGeN₄ (N–Si–N–Mo–N–Ge–N from the bottom)", "r²SCAN+rVV10": 2.916, "LDA": 2.887}, {"member": "MoSi₂N₄", "r²SCAN+rVV10": 2.99, "LDA": 2.993}, {"member": "WSi₂N₄", "r²SCAN+rVV10": 2.988, "LDA": 2.991}], "agreement": {"margin": 0.005, "all methods": {"on_each_member's_sign": {"agree": 4, "disagree": 0}, "on_each_pair's_order": {"agree": 4, "disagree": 0, "too_close_to_tell": 2}}, "LDA against r²SCAN+rVV10": {"on_each_member's_sign": {"agree": 4, "disagree": 0}, "on_each_pair's_order": {"agree": 5, "disagree": 0, "too_close_to_tell": 1}, "mean_difference": -0.005, "mean_absolute_difference_as_percent_of_the_mean_size": 0.3, "mean_absolute_difference_in_changes_between_members_as_percent_of_their_mean_size": 40.7}}}, {"quantity": "the gap in the hollow that is lower in r²SCAN+rVV10, in eV", "methods_and_checks": ["Plane-wave PAW DFT in VASP, for free-standing layers with static nuclei, each in its method's own structure. Any values in HSE06 or the RPA are instead single points on the r²SCAN+rVV10 structures. Each layer's type of structure is assumed, and it may never have been made in that form. r²SCAN+rVV10's steps are 10% off measured ones in bilayers and 20% in thicker stacks, for BN and dichalcogenides. It puts MoS₂'s above those of WS₂, MoSe₂ and WSe₂, where the one study of all four puts it lowest. Barriers, binding energies and gaps weren't checked against measurements, and the one wall's width that was is 51% too large. "], "members": [{"member": "MoSiGeN₄ (N–Ge–N–Mo–N–Si–N from the bottom)", "r²SCAN+rVV10": 1.308, "LDA": 1.169, "HSE06": 1.723}, {"member": "MoSiGeN₄ (N–Si–N–Mo–N–Ge–N from the bottom)", "r²SCAN+rVV10": 0.811, "LDA": 0.662, "HSE06": 1.21}, {"member": "MoSi₂N₄", "r²SCAN+rVV10": 1.548, "LDA": 1.386, "HSE06": 2.006}, {"member": "WSi₂N₄", "r²SCAN+rVV10": 1.298, "LDA": 1.171, "HSE06": 1.688}], "agreement": {"margin": 0.02, "all methods": {"on_each_member's_sign": {"agree": 4, "disagree": 0}, "on_each_pair's_order": {"agree": 5, "disagree": 0, "too_close_to_tell": 1}}, "LDA against r²SCAN+rVV10": {"on_each_member's_sign": {"agree": 4, "disagree": 0}, "on_each_pair's_order": {"agree": 5, "disagree": 0, "too_close_to_tell": 1}, "mean_difference": -0.144, "mean_absolute_difference_as_percent_of_the_mean_size": 11.6, "mean_absolute_difference_in_changes_between_members_as_percent_of_their_mean_size": 5.2}, "HSE06 against r²SCAN+rVV10": {"on_each_member's_sign": {"agree": 4, "disagree": 0}, "on_each_pair's_order": {"agree": 5, "disagree": 0, "too_close_to_tell": 1}, "mean_difference": 0.415, "mean_absolute_difference_as_percent_of_the_mean_size": 33.5, "mean_absolute_difference_in_changes_between_members_as_percent_of_their_mean_size": 9.9}}}]}